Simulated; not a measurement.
{"formula": "YbZr2F11", "space_group": "Ibam", "property": "relaxed structure and formation energy", "method": {"name": "r²SCAN", "program": "dft", "known_error": "On oxides and halides in our tests, it missed measured formation enthalpies by 0.07 eV per atom and volumes by 1% on average. Its competing phases and elements may have used any of our builds. Put on one zero, their energies agreed within 0.13 meV per atom in nine of ten, but about one magnetic run in fifty ended in another state."}, "notes": ["A learned potential took the relaxation's first steps, and DFT finished it. No distortion of lower symmetry was looked for, except any that an order of spins or orbitals brings, so the crystal may be unstable against one.", "The values with spin–orbit coupling rest on a further run, with no atom moved and the spins started along c. All the others leave it out.", "The hull is built from a list of measured and predicted phases of these elements, in the same method. Most of those were relaxed by a learned potential and then loosely by DFT, which in a few left the potential's cell as it was.", "In our tests the cohesive energies of 22 transition metals missed by 0.4 eV per atom on average, and a compound carries its elements' errors in proportion.", "A label such as F1 counts that element's sites, in the structure's order.", "The formation energy is relative to fcc Yb, ω-Zr (lower in r²SCAN than its usual form) and F₂ molecules.", "Our list of phases has no other structure of this formula, so none was compared.", "r²SCAN binds trivalent Yb too weakly, by about 0.6 eV for each Yb atom beyond its usual error, and divalent YbCl₂ by 0.4, in our tests against measurement. It also puts Yb's filled 4f levels too high, which narrows the gap of a compound of divalent Yb or closes it.", "Beside the open 4f shell of trivalent Ce, Eu or Yb, the gap in r²SCAN usually opens at the 4f levels, and was 4 to 8 times too narrow in our tests on five oxides.", "With spin–orbit coupling a gap in r²SCAN is usually too narrow, so it needn't be nearer the real one than the gap without.", "r²SCAN can choose the wrong magnetic order, or give one to a crystal that really has none."], "caution": "Some of these results are doubtful; see the notes after them.", "structure": {"cell": {"a": 7.73, "b": 9.874, "c": 10.501}, "sites": [["Yb", "4a", 0, 0, 0.25], ["Zr", "8j", 0.1383, 0.318, 0], ["F", "4d", 0.5, 0, 0], ["F", "8j", 0.1275, 0.7169, 0], ["F", "16k", 0.1014, 0.178, 0.1404], ["F", "16k", 0.2264, 0.0756, 0.3659]], "relaxed_in": "r²SCAN", "before_relaxation": {"source": "a guess, made by putting other elements into another crystal's structure, and relaxing or resizing it with learned potentials", "space_group": "Ibam", "cell": {"a": 7.736, "b": 9.823, "c": 10.534}, "sites": [["Yb", "4a", 0, 0, 0.25], ["Zr", "8j", 0.1386, 0.3183, 0], ["F", "4d", 0.5, 0, 0], ["F", "8j", 0.1278, 0.7171, 0], ["F", "16k", 0.1, 0.1783, 0.1407], ["F", "16k", 0.228, 0.0747, 0.3651]]}}, "values": {"formation_energy_eV_per_atom": -4.057, "energy_above_hull_meV_per_atom": 13, "cohesive_energy_eV_per_atom": 5.71, "band_gap_eV": 1.25, "gap_is_direct": true, "least_direct_gap_eV": 1.25, "density_g_per_cm3": 4.68, "volume_Å3_per_atom": 14.31, "magnetic_order": "ferromagnetic", "kind_of_order_is_decided_in_this_method": false, "net_moment_μB_per_formula_unit": 1.0, "formation_energy_with_spin_orbit_eV_per_atom": -4.066, "band_gap_with_spin_orbit_eV": 0.88, "dimensions_of_bonding": 3, "is_polar": false, "nearest_neighbours_Å": {"Zr–F": 2.04, "Yb–F": 2.24}, "neighbours": {"Yb": "8 F (4 at 2.24 and 4 at 2.26 Å) [YbF₈ square antiprism]", "Zr": "7 F at 2.04 to 2.09 Å", "F1": "2 Zr at 2.09 Å (180° apart)", "F2": "2 Zr at 2.07 and 2.08 Å (161° apart)", "F3": "1 Zr at 2.04 Å and 1 Yb at 2.24 Å", "F4": "1 Zr at 2.04 Å and 1 Yb at 2.26 Å"}, "lowest_mixture_of_other_formulas": [{"formula": "YbZr3F15", "space_group": "P-1", "share_of_atoms": 0.905, "formation_energy_eV_per_atom": -4.064, "structure_is_from": "the Materials Project"}, {"formula": "YbF3", "space_group": "Pnma", "share_of_atoms": 0.095, "formation_energy_eV_per_atom": -4.123, "structure_is_from": "the Materials Project"}], "energy_above_that_mixture_meV_per_atom": 13}, "notes_on_the_results": {"notes": ["The lowest orders that were compared lie within 1 meV per magnetic atom of each other, so in this method the crystal would order only below about 10 K, if at all, unless other pairs of spins couple more strongly.", "Through its 8 F, Yb shares corners with 8 Zr. Through its 7 F, Zr shares corners with 4 Yb and 3 Zr.", "The relaxed crystal is itself among the listed phases, one built by analogy with a form of CeZr₂F₁₁.", "The magnetic order is undecided, since the lowest states are too close to rank with confidence.", "The band gap is direct, at the zone-boundary point k = (0, 0, 1). Both edges of the gap belong to the minority spin. The valence bands are as high at the zone-boundary point k = (0.5, 0.5, 0), to within 0.01 eV. Here k is in the reciprocal axes of the conventional cell."]}, "run_times": {"relaxation_and_ground_state": ["The learned potential PET-MAD, first guess at the structure, which DFT may not use (28 atoms): 13 s on 4 vCPUs (AMD EPYC).", "r²SCAN single point, 6 runs (28 atoms): from 13 s (3×3×3 k-mesh, light settings) to 45 s (3×3×3 k-mesh, spin-polarised, light settings) on 4 vCPUs (Intel Xeon), summing to 3.3 min.", "r²SCAN single point, 7 runs (spin-polarised): from 20 s (56 atoms, 12 k-points, light settings) to 54 s (28 atoms, 96 k-points) on 16 vCPUs (Intel Xeon), summing to 3.8 min.", "r²SCAN relaxation (28 atoms, 3×3×3 k-mesh, spin-polarised, 6 steps): 25 s on 16 vCPUs (Intel Xeon).", "r²SCAN single point with band energies, 3 runs (28 atoms, spin-polarised): from 25 s (3×3×3 k-mesh, bands at 13 k-points) to 58 s (96 k-points, bands at 24 k-points) on 16 vCPUs (Intel Xeon), summing to 2.2 min.", "r²SCAN+SOC single point with band energies, 2 runs (28 atoms, 3×3×3 k-mesh): 49 s (bands at 13 k-points) and 60 s (with a search for the band edges over many further k-points) on 16 vCPUs (Intel Xeon).", "Together these used 2.4 vCPU-hours."]}}